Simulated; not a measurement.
{"formula": "Cr2AlC", "space_group": "R-3m", "property": "relaxed structure and formation energy", "method": {"name": "r²SCAN", "program": "dft", "known_error": "On magnetic metals in our tests, it missed measured formation enthalpies by 0.08 eV per atom and volumes by 2% on average. Its competing phases and elements may have used any of our builds. Put on one zero, their energies agreed within 0.13 meV per atom in nine of ten, but about one magnetic run in fifty ended in another state."}, "notes": ["A learned potential took the relaxation's first steps, and DFT finished it. No distortion of lower symmetry was looked for, except any that an order of spins or orbitals brings, so the crystal may be unstable against one.", "The hull is built from a list of measured and predicted phases of these elements, in the same method. Most of those were relaxed by a learned potential and then loosely by DFT, which in a few left the potential's cell as it was.", "In our tests the cohesive energies of 22 transition metals missed by 0.4 eV per atom on average, and a compound carries its elements' errors in proportion.", "The states at the Fermi level are averaged over about 0.1 eV.", "r²SCAN puts the magnetic metals Cr, Fe and Co too low in energy beside many of their compounds, so one that has been made can seem unstable, most of all where that element is among its competing phases. In our tests, the formation energies of CoSb, Co₂P, Zr₂Co, HfCo₂, FeGe, FeSi and Cr₃Si lay about 0.1 to 0.2 eV per atom above measured ones, but those of Pt's alloys with Cr or Fe (CrPt₃, FePt, FePt₃ and Fe₃Pt) lay about as far below.", "r²SCAN can give a metal moments that are too large, or that the real one lacks, and can choose the wrong order."], "values": {"formation_energy_eV_per_atom": -0.076, "energy_above_hull_meV_per_atom": 55, "cohesive_energy_eV_per_atom": 4.62, "band_gap_eV": 0.0, "states_at_fermi_level_per_eV_per_atom": 0.33, "unenhanced_sommerfeld_coefficient_mJ_per_K2_per_mol_of_atoms": 0.78, "density_g_per_cm3": 5.0, "volume_Å3_per_atom": 11.87, "magnetic_order": "antiferromagnetic", "kind_of_order_is_decided_in_this_method": true, "net_moment_μB_per_formula_unit": 0.0, "dimensions_of_bonding": 3, "is_polar": false, "nearest_neighbours_Å": {"Cr–C": 1.99, "Cr–Al": 2.73}, "neighbours": {"Cr": "3 C at 1.99 Å, 9 Cr (3 at 2.71 and 6 at 2.92 Å) and 3 Al at 2.73 Å", "Al": "6 Cr at 2.73 Å and 6 Al at 2.92 Å [cuboctahedron]", "C": "6 Cr at 1.99 Å [CCr₆ octahedron, angles 86 to 94°]"}, "lowest_mixture_of_other_formulas": [{"formula": "Cr4Al", "space_group": "I4/m", "share_of_atoms": 0.417, "formation_energy_eV_per_atom": -0.113, "structure_is_from": "Alexandria"}, {"formula": "CrAl", "space_group": "Pm-3m", "share_of_atoms": 0.333, "formation_energy_eV_per_atom": -0.232, "structure_is_by_analogy": true}, {"formula": "C", "share_of_atoms": 0.25}], "energy_above_that_mixture_meV_per_atom": 48}, "measured": ["Measured on Cr2AlC (MAX phase, P63/mmc): Sommerfeld coefficient 4.05 mJ/(K²·mol of atoms) (low-temperature heat capacity).", "Measured on Cr2AlC (P63/mmc): Sommerfeld coefficient 4.29 mJ/(K² mol of atoms) (on a polycrystal).", "Measured on Cr2AlC (Cr2AlC type, P63/mmc): Sommerfeld coefficient 4.287 mJ/(K²·mol of atoms) (specific heat).", "Measured on Cr2AlC (P63/mmc): band gap 0 eV (a metal, no gap).", "Measured on Cr2AlC (MAX phase, P63/mmc): band gap 0 eV (a metal, no gap).", "Measured on Cr2AlC (P63/mmc): density 5.1 g/cm³.", "Measured on Cr2AlC (211 MAX phase, P63/mmc): density 5.24 g/cm³."], "structure": {"cell": {"a": 2.922, "c": 19.261}, "sites": [["Cr", "6c", 0, 0, 0.2218], ["Al", "3a", 0, 0, 0], ["C", "3b", 0, 0, 0.5]], "relaxed_in": "r²SCAN", "before_relaxation": {"source": "a calculated one from the Alexandria database", "space_group": "R-3m", "cell": {"a": 2.844, "c": 19.424}, "sites": [["Cr", "6c", 0, 0, 0.2218], ["Al", "3a", 0, 0, 0], ["C", "3b", 0, 0, 0.5]]}}, "notes_on_the_results": {"notes": ["Through its 3 C, Cr shares edges with 3 Cr, and corners with 9 Cr (Cr–C–Cr 94 to 180°). That count leaves out Al.", "The formation energy is relative to antiferromagnetic bcc Cr, fcc Al and graphite.", "The crystal lies 55 meV per atom above another structure of this formula, one from the Materials Project in space group P6_3/mmc. That structure has a formation energy of −0.131 eV per atom and 11.3 Å³ per atom, and is listed with 8 atoms in its primitive cell. On its own mesh of k-points, that structure's gap is zero in r²SCAN. The Materials Project or the COD lists a sample in that space group."]}, "run_times": {"relaxation_and_ground_state": ["The learned potential PET-OMat, first guess at the structure, which DFT may not use (4 atoms): 8 s on 4 vCPUs (AMD EPYC).", "r²SCAN single point, 15 runs: from 4 s (4 atoms, 256 k-points, spin-polarised) to 8 s (8 atoms, 484 k-points, spin-polarised, light settings) on 4 vCPUs (AMD EPYC), summing to 1.7 min.", "r²SCAN single point, 12 runs (spin-polarised): from 5 s (8 atoms, 576 k-points, light settings) to 24 s (8 atoms, 3,136 k-points) on 16 vCPUs (AMD EPYC), summing to 1.9 min.", "r²SCAN relaxation, 4 runs (4 atoms, spin-polarised): from 10 s (1,024 k-points, 6 steps) to 15 s (800 k-points, 6 steps) on 4 vCPUs (AMD EPYC), summing to 49 s.", "r²SCAN relaxation, 10 runs (spin-polarised): from 7 s (8 atoms, 484 k-points, 7 steps) to 21 s (4 atoms, 6,125 k-points, 6 steps) on 16 vCPUs (AMD EPYC), summing to 2.0 min.", "r²SCAN single point (4 atoms, 968 k-points, spin-polarised, light settings): 17 s on 4 vCPUs (AMD EPYC).", "r²SCAN single point with band energies (8 atoms, 1,323 k-points, bands at 254 k-points, spin-polarised): 9 s on 16 vCPUs (AMD EPYC).", "Together these used 77 vCPU-minutes."]}}